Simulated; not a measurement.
{"formula": "Sm2Co5Ga2", "space_group": "R-3m", "property": "surface energy and work function", "of": {"face": "(0 1 -1 2)", "terminations": ["Ga, with 2 Co at 0.23 Å beneath it as cut", "Sm, with 2 Co at 0.08 Å beneath it as cut"]}, "method": {"name": "r²SCAN on a slab", "program": "our DFT code", "known_error": "In our r²SCAN tests on four faces of Fe and Ni, work functions were 0.25 to 1.0 eV too low, and Fe's mean surface energy matched measurement; other magnets' are untested."}, "notes": ["The slab was started in the crystal's magnetic order, and no other was tried at the face.", "The surface stress is rough: in our test on one face of a metal, it went from 0.8 to 1.9 N/m with the mesh and the thickness.", "The moments are sizes, for each element's outermost atoms, however deep those lie. Each is within a sphere whose radius is about 0.4 of its atom's shortest bond, so a change in that bond at the face changes the value by that alone.", "The cut breaks 25.3 Sm–Co (2.91 to 3.39 Å), 9.5 Co–Co (2.61 to 2.64 Å), 9.5 Co–Ga (2.45 to 2.49 Å), 7.9 Sm–Ga (3.02 Å), 4.7 Ga–Ga (3.01 Å) and 3.2 Sm–Sm (3.30 Å) bonds per nm², for the two new faces together.", "The slab's two sides differ, so its energy and stress are their means, and any pair of numbers is in the order of the terminations.", "The slab is bare and stoichiometric. A learned potential (PET-OMat) chose its cut and starting positions, from which r²SCAN relaxed it, with its middle held. A reconstruction may have been missed, and no other thickness was tried.", "The remaining notes are on the crystal's structure and ground state.", "Sm is calculated as trivalent, with its 4f electrons held in the core, so their moment and levels are left out. Its PAW file is pslibrary's, regenerated with an added f projector that was set by agreement with VASP.", "r²SCAN puts the magnetic metals Cr, Fe and Co too low in energy beside many of their compounds, so one that has been made can seem unstable, most of all where that element is among its competing phases.", "r²SCAN can give a metal moments that are too large, or that the real one lacks, and can choose the wrong order."], "values": {"mean_surface_energy_J_per_m2": 1.53, "work_function_eV": [3.85, 3.24], "mean_tensile_surface_stress_averaged_over_directions_N_per_m": 1.6, "outer_atoms_move_out_from_slab_middle_A": [{"Ga": -0.1}, {"Sm": 0.3}], "moment_within_spheres_of_topmost_atoms_μB": [{"Co": 1.74}, {"Co": 1.67}], "their_moment_within_spheres_in_the_crystal_μB": [{"Co": 1.3}, {"Co": 1.46}]}, "structure": {"cell": {"a": 5.216, "c": 35.231}, "sites": [["Sm", "6c", 0, 0, 0.3526], ["Sm", "6c", 0, 0, 0.4505], ["Co", "3a", 0, 0, 0], ["Co", "9d", 0.5, 0, 0.5], ["Co", "18h", 0.1645, 0.8355, 0.9443], ["Ga", "6c", 0, 0, 0.1119], ["Ga", "6c", 0, 0, 0.2231]], "relaxed_in": "r²SCAN", "starting_structure": "a calculated one from the Materials Project", "slab": {"atoms": 54, "thickness_A": 13.1, "surface_cell": {"a": 5.22, "b": 12.12, "gamma": 90.0}}}, "ground_state": {"method": "r²SCAN", "program": "our DFT code", "energy_above_hull_meV_per_atom": 105, "magnetic_order_without_4f_moments": "ferrimagnetic"}, "run_times": {"this_property": ["The learned potential PET-OMat, first guess at the structure, which DFT may not use (18 atoms): 7 s on 4 vCPUs (Intel Xeon).", "The learned potential PET-OMat, screening and relaxations of candidate slabs, 4 runs (at most 96 atoms): from 36 s (1 face) to 2.7 min (13 faces) on 16 vCPUs (Intel Xeon), summing to 4.8 min.", "Our DFT code, r²SCAN relaxation in a fixed cell, 5 runs (spin-polarised, cell with vacuum): from 70 s (18 atoms, 49 k-points, 4 steps) to 17 min (54 atoms, 21 k-points, 6 steps) on 16 vCPUs, summing to 43 min.", "Our DFT code, r²SCAN single point, 9 runs (spin-polarised): from 56 s (18 atoms, 121 k-points, cell with vacuum) to 16 min (36 atoms, 396 k-points) on 16 vCPUs, summing to 71 min.", "Together these used 32 vCPU-hours.", "These runs were for 5 cuts of its faces together."]}}